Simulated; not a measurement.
{"material": "amorphous As₁₈Ge₁₅Se₆₇", "family": "infrared chalcogenide glasses", "design": {"base": "Se", "second": "Ge", "second_percent": 15, "third": "As", "third_percent": 18, "fourth": null, "fourth_percent": 0}, "nominal_atomic_percent": {"As": 18.0, "Ge": 15.0, "Se": 67.0}, "method": "One cell of this glass, which learned potentials quenched from the melt and DFT then relaxed. One cell's values scatter about the glass's. The melts were cooled under a load, which was chosen to bring six trial glasses near their measured densities. So fast a quench leaves more disorder than a real glass has, and the composition may really crystallise or unmix. VASP then calculated the cells in r²SCAN+rVV10 at one k-point, without spin. A cell counts as relaxed if no force is over 0.15 eV/Å. A learned potential proposes how the ions follow a strain or a field, and directions in which it slides are pinned. That can leave one cell's modulus a fifth too high. The moduli are Voigt's averages, an upper bound. Neighbours are counted within 0.4 Å of the sum of their covalent radii but not across four-membered rings, and their means are over the atoms. The mean bond length averages each kind of bond's median. The formation energy is from the elements' crystals and molecules, whose runs had their own cutoff and k-meshes, with no correction. The electrons' responses are plain r²SCAN's. The spectrum is of independent electrons on a finer mesh, with the empty bands raised by HSE06's shift. Tauc's line is fitted where α is 100,000 to 400,000 per cm. The index is at 1550 nm, from that spectrum alone. The index leaves out the defects' absorption, below the Tauc gap or under 0.25 eV in r²SCAN. A nearly gapless cell's index can be a fifth from the others'.", "check_against_measurements": {"summary": "Against measurements on chalcogenide films and glasses, this method's mean error, and its root-mean-square error in a change, were: density 3% low and 4% (32 cases, and 1 with no value); Young's modulus 14% low and 20% (32 cases); index 7% high and 11% (18 cases); dielectric constant κ 4% high and 24% (8 cases, and 2 with no value); Tauc gap 22% low and 29% (27 cases). Over amorphous materials of all sorts, they were 1% high and 2% for 50 bond lengths, and 1% high and 13% for 53 coordination numbers. Between like materials the Tauc gap did no better than predicting no change. There were too few cases to judge dielectric constant κ. No formation energy or thermal conductivity was compared.", "properties": {"density": {"bar": "met", "least_change_taken_as_resolved": "10%"}, "Young's modulus": {"bar": "missed, with an error in a change of 20%, against a bar of 13% and 44% for predicting no change", "least_change_taken_as_resolved": "22%"}, "refractive index": {"bar": "missed, with an error in a change of 11%, against a bar of 3.5% and 22% for predicting no change", "least_change_taken_as_resolved": "13%"}, "mean bond length": {"bar": "missed, with an error in a change of 2.7% among films, against a bar of 2% and 22% for predicting no change", "least_change_taken_as_resolved": "4%"}, "mean coordination number": {"bar": "missed, with an error in a change of 13% (15% among films), against a bar of 10% and 69% for predicting no change", "least_change_taken_as_resolved": "17%"}}, "failed": {"Tauc gap, between like materials": "an error in a change of 29%, against a bar of 9% and 24% for predicting no change"}}, "atoms_in_the_cell": {"As": 18, "Ge": 15, "Se": 67}, "density_g_per_cm3": 4.266, "youngs_modulus_gpa": 14.624, "mean_coordination": 2.5, "mean_bond_length_angstrom": 2.396, "formation_energy_ev_per_atom": -0.105, "bulk_modulus_gpa": 12.133, "shear_modulus_gpa": 5.629, "failures": [], "structure_from_the_learned_potential": {"cubic_cell_side_angstrom": 14.368, "positions_angstrom": {"As": [[7.267, 10.343, 4.574], [13.586, 11.973, 13.307], [12.226, 5.931, 10.268], [8.873, 9.02, 0.778], [13.205, 11.622, 5.564], [0.935, 2.246, 7.924], [7.671, 14.078, 2.984], [5.38, 10.063, 0.106], [11.898, 12.894, 1.967], [2.687, 5.886, 4.021], [13.689, 2.257, 0.779], [13.927, 10.035, 2.058], [9.348, 13.848, 9.371], [12.73, 13.551, 10.457], [1.244, 9.907, 0.233], [4.496, 4.866, 9.827], [7.362, 8.318, 11.892], [5.749, 6.309, 6.17]], "Ge": [[12.373, 3.191, 7.446], [1.751, 13.756, 5.971], [9.876, 12.537, 5.263], [5.093, 0.477, 5.698], [2.016, 10.649, 7.445], [6.704, 2.352, 8.285], [6.715, 1.681, 0.22], [11.147, 6.381, 6.184], [3.919, 3.745, 13.552], [1.246, 5.85, 12.301], [13.869, 7.645, 4.066], [2.493, 7.831, 9.375], [9.675, 7.47, 9.353], [12.489, 4.985, 14.252], [6.73, 7.463, 2.912]], "Se": [[3.049, 3.813, 2.812], [9.009, 0.315, 4.876], [14.11, 11.202, 7.765], [9.884, 5.462, 10.606], [12.788, 11.211, 11.197], [11.63, 13.008, 6.762], [6.4, 14.278, 11.772], [9.39, 9.21, 12.812], [5.652, 13.225, 4.056], [12.125, 8.396, 5.506], [6.974, 1.977, 2.565], [10.634, 14.348, 11.33], [6.686, 4.67, 8.806], [4.779, 7.256, 9.658], [5.53, 4.616, 12.022], [10.812, 4.513, 4.757], [6.433, 2.421, 5.909], [7.461, 12.741, 10.423], [12.812, 5.547, 7.714], [3.588, 5.339, 6.254], [8.811, 1.834, 9.285], [10.344, 5.857, 0.532], [3.235, 11.172, 9.409], [8.601, 8.428, 3.977], [4.743, 8.797, 3.288], [5.269, 13.717, 7.79], [1.686, 3.543, 12.736], [11.394, 11.707, 14.313], [13.343, 2.403, 9.465], [2.129, 8.318, 7.069], [13.436, 6.733, 12.882], [7.425, 10.928, 1.078], [14.089, 4.513, 1.543], [6.347, 5.414, 4.025], [0.035, 13.398, 4.405], [1.12, 14.24, 8.224], [4.402, 1.466, 13.977], [13.896, 14.242, 12.467], [4.818, 1.187, 9.17], [1.159, 5.94, 9.898], [12.927, 7.854, 1.881], [10.13, 3.181, 6.631], [7.864, 3.564, 13.685], [8.489, 11.034, 6.508], [9.089, 7.012, 7.114], [5.756, 10.096, 12.096], [4.428, 4.901, 1.214], [12.024, 1.918, 2.518], [1.879, 9.728, 10.659], [1.058, 9.416, 3.908], [2.445, 11.617, 1.42], [3.099, 11.789, 5.702], [7.97, 9.06, 9.678], [9.256, 3.935, 1.266], [10.651, 0.458, 1.306], [12.34, 2.875, 13.219], [2.308, 7.809, 0.908], [2.913, 1.309, 5.212], [2.976, 7.278, 13.092], [5.348, 9.028, 5.557], [0.414, 5.567, 4.774], [4.161, 12.131, 14.259], [11.893, 8.237, 9.695], [10.445, 11.388, 3.243], [13.927, 2.344, 5.911], [7.189, 7.21, 0.619], [7.55, 13.961, 13.891]]}}, "structure_relaxed_by_dft": {"cubic_cell_side_angstrom": 14.436, "positions_angstrom": {"As": [[7.611, 10.517, 4.417], [13.427, 12.06, 13.152], [12.103, 5.98, 10.29], [8.92, 9.005, 0.645], [13.345, 11.543, 5.668], [1.235, 2.119, 7.851], [7.916, 14.214, 3.077], [5.493, 10.096, 14.377], [12.016, 13.096, 1.86], [2.474, 5.051, 4.195], [13.967, 2.22, 0.735], [14.066, 10.426, 2.097], [9.101, 14.309, 9.382], [12.672, 13.743, 10.311], [1.287, 9.99, 0.289], [4.374, 4.86, 10.183], [7.426, 8.257, 11.829], [4.448, 6.32, 5.119]], "Ge": [[12.667, 3.158, 7.703], [1.843, 13.647, 5.92], [10.149, 12.683, 5.345], [5.224, 0.446, 5.795], [2.224, 10.593, 7.413], [6.418, 2.536, 8.416], [6.962, 1.841, 0.331], [11.339, 6.167, 5.994], [4.097, 3.838, 13.654], [1.362, 5.969, 12.378], [13.117, 8.024, 3.975], [2.409, 7.894, 9.513], [9.514, 7.292, 9.102], [12.83, 5.097, 0.08], [6.827, 7.449, 2.915]], "Se": [[3.595, 3.437, 2.76], [9.267, 0.394, 4.968], [14.369, 11.074, 7.813], [9.789, 5.422, 10.575], [12.488, 11.387, 11.078], [11.865, 13.035, 6.926], [6.417, 14.108, 12.083], [9.471, 9.094, 12.715], [5.887, 13.338, 4.118], [11.696, 8.617, 5.744], [7.249, 2.062, 2.697], [10.669, 0.319, 11.168], [6.251, 4.895, 8.677], [4.48, 7.25, 10.468], [5.782, 4.576, 12.136], [10.735, 3.827, 5.215], [6.574, 2.381, 6.035], [7.613, 12.788, 10.645], [12.852, 5.576, 7.831], [3.476, 4.51, 6.3], [8.263, 2.058, 9.839], [10.724, 5.974, 0.87], [3.328, 11.198, 9.432], [8.785, 8.443, 3.799], [4.958, 8.941, 3.331], [5.348, 13.826, 7.939], [1.956, 3.646, 12.585], [11.276, 11.987, 14.292], [13.918, 2.451, 9.6], [2.448, 8.232, 7.16], [13.676, 6.822, 13.103], [7.544, 11.002, 0.829], [0.209, 4.427, 1.464], [6.418, 5.388, 4.025], [0.089, 13.283, 4.4], [1.101, 14.152, 8.123], [4.633, 1.595, 14.215], [13.833, 14.336, 12.345], [4.531, 1.243, 9.123], [0.953, 6.116, 9.999], [12.477, 8.643, 1.751], [10.345, 2.834, 7.286], [8.188, 3.696, 13.881], [8.751, 11.101, 6.446], [9.06, 6.552, 6.95], [5.86, 10.121, 11.998], [4.268, 5.105, 1.204], [12.355, 2.017, 2.552], [1.769, 9.896, 10.615], [0.719, 9.293, 3.966], [2.669, 11.607, 1.431], [3.271, 11.742, 5.65], [7.795, 8.846, 9.515], [9.496, 4.082, 1.458], [10.817, 0.688, 1.397], [12.527, 3.041, 13.393], [2.147, 7.853, 1.015], [2.997, 1.156, 5.188], [3.061, 7.415, 13.296], [5.758, 9.439, 5.497], [13.131, 5.729, 4.284], [4.213, 12.135, 14.172], [11.653, 8.238, 9.636], [10.695, 11.577, 3.291], [14.128, 2.506, 5.987], [7.209, 7.232, 0.567], [7.742, 14.145, 14.125]]}}, "run_times": ["melt and quench on a learned NEP in LAMMPS, and an anneal on PET-MAD-S 1.6, 6 runs (100 atoms): 683 to 737 s each on 4 vCPUs (Intel Xeon).", "r²SCAN+rVV10 relaxation in VASP, 6 runs (100 atoms): 588 to 6,858 s each on 16 vCPUs (AMD EPYC, Intel Xeon).", "r²SCAN response to a field in VASP, 4 runs (100 atoms): 1,568 to 2,649 s each on 16 vCPUs (AMD EPYC, Intel Xeon).", "r²SCAN+rVV10 force constants in VASP, 4 runs (100 atoms): 384 to 619 s each on 16 vCPUs (AMD EPYC, Intel Xeon).", "r²SCAN+rVV10 elastic constants in VASP, 6 runs (100 atoms): 586 to 1,358 s each on 16 vCPUs (AMD EPYC, Intel Xeon).", "HSE06 levels in VASP, 4 runs (100 atoms): 154 to 309 s each on 16 vCPUs (AMD EPYC, Intel Xeon).", "r²SCAN optical spectrum in VASP, 4 runs (100 atoms): 671 to 814 s each on 16 vCPUs (AMD EPYC)."]}